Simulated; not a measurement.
{"formula": "CoMn2TiO6", "space_group": "R3", "property": "band gap", "method": {"name": "HSE06, without phonons or spin–orbit coupling", "program": "dft", "known_error": "In our tests on 44 magnetic insulators of 3d metals, HSE06 missed the measured gap, mostly an edge of absorption, by 0.7 eV on average, and was usually too wide."}, "notes": ["The least direct gap is taken within one spin.", "Coordinates of k are in the reciprocal axes of the conventional cell.", "The remaining notes are on the crystal's structure and ground state.", "r²SCAN+U can choose the wrong magnetic order, or give one to a crystal that really has none."], "values": {"band_gap_eV": 1.73, "gap_type": "indirect", "valence_top_at": "zone-boundary point k = (0.5, 0, 0.5)", "conduction_bottom_at": "zone-boundary point k = (0, 0.5, 1)", "least_direct_gap_eV": 1.84, "least_direct_gap_at": "zone-boundary point k = (0.5, 0, 0.5)", "sizes_of_the_largest_moments_within_atomic_spheres_μB": {"Mn": 4.1, "Co": 2.58}}, "structure": {"cell": {"a": 5.05, "c": 14.022}, "sites": [["Co", "3a", 0, 0, 0], ["Mn", "3a", 0, 0, 0.2069], ["Mn", "3a", 0, 0, 0.7183], ["Ti", "3a", 0, 0, 0.5129], ["O", "9b", 0.0223, 0.3775, 0.7852], ["O", "9b", 0.0382, 0.6936, 0.2741]], "relaxed_in": "r²SCAN+U (U = 2.3 eV on Co, 1.7 eV on Mn and 1.4 eV on Ti)", "starting_structure": "a calculated one from the Alexandria database"}, "ground_state": {"method": "r²SCAN+U", "program": "dft", "energy_above_hull_meV_per_atom": 38, "band_gap_eV": 0.91, "magnetic_order": "ferrimagnetic"}, "notes_on_the_results": {"notes": ["Both edges belong to the majority spin."]}, "run_times": {"this_property": ["HSE06 single point (10 atoms, 4×4×4 k-mesh, spin-polarised): 16 s on 16 vCPUs (AMD EPYC)."]}}